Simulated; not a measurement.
{"formula": "Ba5Y", "space_group": "P4/mmm", "property": "magnetic ground state among collinear orders", "method": {"name": "r²SCAN", "program": "dft", "known_error": "On metals with no moment on V to Ni or in an f shell in our tests, it told rightly whether a magnet has a net moment or is an antiferromagnet in 4 of 7, gave moments to 7 of 18 that have no magnetic order, and made weak magnets' moments several times too large. Its competing phases and elements may have used any of our builds. Put on one zero, their energies agreed within 0.13 meV per atom in nine of ten, but about one magnetic run in fifty ended in another state."}, "notes": ["The moments are spins alone, and a site's is that within a sphere whose radius is about 0.4 of its atom's shortest bond.", "A label such as Ba1 counts that element's sites, in the structure's order.", "r²SCAN can give a metal moments that are too large, or that the real one lacks, and can choose the wrong order."], "caution": "Some of these results are doubtful; see the notes after them.", "structure": {"cell": {"a": 4.32, "c": 19.178}, "sites": [["Ba", "1a", 0, 0, 0], ["Ba", "2g", 0, 0, 0.3677], ["Ba", "2h", 0.5, 0.5, 0.1826], ["Y", "1d", 0.5, 0.5, 0.5]], "relaxed_in": "r²SCAN", "starting_structure": "a calculated one from the Alexandria database"}, "values": {"magnetic_order": "ferromagnetic", "kind_of_order_is_decided_in_this_method": false, "net_moment_μB_per_formula_unit": 0.89, "magnetisation_T": 0.029, "site_moments_μB": {"Ba1": -0.07, "Ba2": [0.3, -0.13], "Ba3": -0.06, "Y": 0.39}, "spin_polarisation_at_fermi_level_percent": -37, "list_of_orders_from_another_structure_or_filling": [{"order": "parallel spins", "energy_meV_per_magnetic_atom": 0}, {"order": "spins opposed in none of the Y–Y pairs at 4.31 Å and half at 19.17 Å (0.6 μB on Y)", "energy_meV_per_magnetic_atom": 5.6}, {"order": "spins opposed in none of the Y–Y pairs at 4.31 Å and all at 19.17 Å (0.6 μB on Y)", "energy_meV_per_magnetic_atom": 47}, {"order": "spins opposed in half of the Y–Y pairs at 4.31 Å and all at 19.17 Å", "energy_meV_per_magnetic_atom": 125}]}, "ground_state": {"method": "r²SCAN", "program": "dft", "energy_above_hull_meV_per_atom": 114}, "notes_on_the_results": {"notes": ["By their coarse meshes of k-points, the list's energies can be several meV off.", "The runs in the list of orders had another structure, spin state or filling of the orbitals than the ground state, so their energies don't measure the coupling of its spins.", "The polarisation is averaged over about 0.1 eV, and is negative since it favours the minority spin.", "The magnetic order is undecided, since the lowest states are too close to rank with confidence. One of them has opposed spins and no net moment, and the values are for another.", "This is the lowest state found from 17 collinear starts. The list's distances and energies, per Y, are from rougher runs with fewer k-points, on one structure close to the final one. With the two compared states relaxed and with the full k-points, the best other state lies 2.2 meV per Y higher. The best other state turns over less often than the simplest orders do, as with two layers up and two down, or unevenly, as with one spin in four. Against parallel spins, the lowest of the simplest lies at +25 meV per Y with the full k-points.", "Parallel spins gain 64 meV per Y by a distortion that changes the crystal's symmetry, to which an opposed order led, and the comparison allows for that.", "A distortion to a lower symmetry shifts atoms by up to 0.08 Å, which is averaged out in the structure that is given."]}}